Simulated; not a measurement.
{"formula": "C15H15FN2O3", "space_group": "P-1", "property": "relaxed structure and formation energy", "method": {"name": "r²SCAN+rVV10", "program": "dft", "known_error": "On molecular and organic crystals with hydrogen in our tests, none with a Hubbard U, it put 14 formation energies 0.1 eV per atom below their measured enthalpies, and made volumes 5% too small, on average. Its competing phases and elements may have used any of our builds. Put on one zero, their energies agreed within 0.13 meV per atom in nine of ten, but about one magnetic run in fifty ended in another state."}, "notes": ["The hull is built from a list of measured and predicted phases of these elements, in the same method. Most of those were relaxed by a learned potential and then loosely by DFT, which in a few left the potential's cell as it was.", "The formation energy leaves out zero-point energy, which matters with so much hydrogen, and in our tests those of compounds rich in N–H bonds lay 0.06 to 0.19 eV per atom below their measured enthalpies.", "The cohesive energy is relative to free atoms, and not to free molecules.", "An organic compound can lie far above the hull and still keep, since its bonds change only over high barriers.", "The groups are judged by their atoms' distances, and leave out bonds to metals.", "A label such as C1 counts that element's sites, in the structure's order.", "The formation energy is relative to graphite, H₂ molecules, O₂ molecules, N₂ molecules and F₂ molecules.", "Our list of phases has no other structure of this formula, so none was compared.", "In a crystal of molecules, the gap in r²SCAN+rVV10 was typically 35 to 45% narrower than by G₀W₀ in our tests."], "structure": {"cell": {"a": 5.825, "b": 10.773, "c": 11.708, "alpha": 106.16, "beta": 101.37, "gamma": 106.04}, "sites": [["C", "2i", 0.0087, 0.1849, 0.0919], ["C", "2i", 0.0281, 0.3905, 0.2652], ["C", "2i", 0.1707, 0.76, 0.1799], ["C", "2i", 0.1904, 0.6722, 0.9598], ["C", "2i", 0.244, 0.8882, 0.2958], ["C", "2i", 0.2595, 0.7991, 0.0757], ["C", "2i", 0.2723, 0.4993, 0.3257], ["C", "2i", 0.2687, 0.2987, 0.5488], ["C", "2i", 0.3063, 0.3841, 0.669], ["C", "2i", 0.3171, 0.588, 0.4475], ["C", "2i", 0.3836, 0.995, 0.7646], ["C", "2i", 0.4522, 0.3099, 0.4885], ["C", "2i", 0.4612, 0.5142, 0.2675], ["C", "2i", 0.4567, 0.1233, 0.8802], ["C", "2i", 0.4746, 0.0322, 0.6607], ["H", "2i", 0.0315, 0.2953, 0.8548], ["H", "2i", 0.1288, 0.9738, 0.0802], ["H", "2i", 0.1435, 0.9558, 0.2757], ["H", "2i", 0.1848, 0.8579, 0.3699], ["H", "2i", 0.1565, 0.3718, 0.7114], ["H", "2i", 0.1811, 0.9434, 0.7334], ["H", "2i", 0.1713, 0.5753, 0.4924], ["H", "2i", 0.2584, 0.6881, 0.201], ["H", "2i", 0.3667, 0.1947, 0.8597], ["H", "2i", 0.3754, 0.0953, 0.6292], ["H", "2i", 0.411, 0.2423, 0.3934], ["H", "2i", 0.4298, 0.4471, 0.1735], ["H", "2i", 0.3986, 0.0966, 0.9564], ["H", "2i", 0.4275, 0.9388, 0.5803], ["H", "2i", 0.4625, 0.9207, 0.7881], ["O", "2i", 0.1336, 0.6385, 0.6861], ["O", "2i", 0.1397, 0.145, 0.1586], ["O", "2i", 0.2649, 0.5765, 0.9491], ["N", "2i", 0.0263, 0.688, 0.8664], ["N", "2i", 0.1228, 0.878, 0.0286], ["F", "2i", 0.0438, 0.1999, 0.4874]], "relaxed_in": "r²SCAN+rVV10", "before_relaxation": {"source": "a measured one from the Crystallography Open Database", "space_group": "P-1", "cell": {"a": 5.998, "b": 11.148, "c": 12.073, "alpha": 108.98, "beta": 101.57, "gamma": 105.27}, "sites": [["C", "2i", 0.0035, 0.1846, 0.093], ["C", "2i", 0.0388, 0.3924, 0.2696], ["C", "2i", 0.1692, 0.7637, 0.17], ["C", "2i", 0.1836, 0.6756, 0.9526], ["C", "2i", 0.2484, 0.8893, 0.2895], ["C", "2i", 0.2543, 0.8008, 0.0706], ["C", "2i", 0.2756, 0.5008, 0.3259], ["C", "2i", 0.2802, 0.2976, 0.5586], ["C", "2i", 0.3312, 0.3833, 0.6777], ["C", "2i", 0.336, 0.5905, 0.4485], ["C", "2i", 0.3957, 0.9992, 0.7644], ["C", "2i", 0.4408, 0.3083, 0.4935], ["C", "2i", 0.4443, 0.5157, 0.2641], ["C", "2i", 0.4728, 0.1236, 0.8834], ["C", "2i", 0.4795, 0.0357, 0.6657], ["H", "2i", 0.0068, 0.2783, 0.8588], ["H", "2i", 0.1237, 0.9541, 0.0735], ["H", "2i", 0.1654, 0.9496, 0.2761], ["H", "2i", 0.2011, 0.8622, 0.3525], ["H", "2i", 0.2163, 0.3737, 0.7187], ["H", "2i", 0.2198, 0.9567, 0.7355], ["H", "2i", 0.2236, 0.5813, 0.491], ["H", "2i", 0.2369, 0.6985, 0.1854], ["H", "2i", 0.39, 0.1839, 0.8699], ["H", "2i", 0.3964, 0.0922, 0.6432], ["H", "2i", 0.3996, 0.2483, 0.4119], ["H", "2i", 0.4055, 0.4569, 0.1823], ["H", "2i", 0.4244, 0.0961, 0.946], ["H", "2i", 0.4374, 0.9536, 0.5928], ["H", "2i", 0.4641, 0.9343, 0.7799], ["O", "2i", 0.1069, 0.6331, 0.6791], ["O", "2i", 0.1274, 0.1452, 0.1563], ["O", "2i", 0.2514, 0.5807, 0.9391], ["N", "2i", 0.029, 0.6911, 0.8617], ["N", "2i", 0.1216, 0.8767, 0.0266], ["F", "2i", 0.06, 0.1977, 0.5012]]}}, "values": {"formation_energy_eV_per_atom": -0.291, "energy_above_hull_meV_per_atom": 196, "cohesive_energy_eV_per_atom": 5.01, "band_gap_eV": 3.23, "gap_is_direct": false, "least_direct_gap_eV": 3.31, "density_g_per_cm3": 1.49, "volume_Å3_per_atom": 8.99, "magnetic_order": "none", "covalent_groups_of_non_metals_per_formula_unit": {"C15H15FN2O3": 1}, "dimensions_of_bonding": 0, "is_polar": false, "nearest_neighbours_Å": {"H–N": 1.03, "C–H": 1.08, "C–O": 1.21, "C–F": 1.34, "C–N": 1.34, "C–C": 1.38}, "neighbours": {"C1": "1 O at 1.23 Å and 2 N at 1.34 and 1.41 Å", "C2 and C4": "1 O at 1.21 Å, 1 C at 1.46 to 1.52 Å and 1 N at 1.39 to 1.46 Å", "C3, C5, C11, C14 and C15": "2 H at 1.09 to 1.10 Å (106 to 108° apart) and 2 C at 1.53 to 1.54 Å (C–C–C 111 to 112°)", "C6": "1 N at 1.46 Å and 3 C (1 at 1.52, 1 at 1.53 and 1 at 1.54 Å)", "C7": "3 C (2 at 1.40 and 1 at 1.46 Å)", "C8": "1 F at 1.34 Å and 2 C at 1.39 Å", "C9, C10, C12 and C13": "1 H at 1.08 Å and 2 C at 1.38 to 1.40 Å (C–C–C 118 to 121°)", "H1, H3, H4, H5, H6, H7, H8, H9, H10, H11, H12, H13, H14 and H15": "1 C at 1.08 to 1.10 Å", "H2": "1 N at 1.03 Å, facing 1 O at 1.79 Å (N–H···O 175°)", "O1, O2 and O3": "1 C at 1.21 to 1.23 Å", "N1": "3 C (1 at 1.39, 1 at 1.41 and 1 at 1.46 Å)", "N2": "1 H at 1.03 Å and 2 C at 1.34 and 1.46 Å (C–N–C 113°)", "F": "1 C at 1.34 Å"}, "lowest_mixture_of_other_formulas": [{"formula": "C", "share_of_atoms": 0.403}, {"formula": "NH3·H2O", "space_group": "Pbca", "share_of_atoms": 0.194, "formation_energy_eV_per_atom": -0.675}, {"formula": "H2O", "space_group": "R-3", "share_of_atoms": 0.167, "formation_energy_eV_per_atom": -1.067, "structure_is_from": "the Materials Project"}, {"formula": "NH4F", "space_group": "P-43m", "share_of_atoms": 0.167, "formation_energy_eV_per_atom": -0.962, "structure_is_from": "our own calculations"}, {"formula": "CH4", "space_group": "I-43m", "share_of_atoms": 0.069, "formation_energy_eV_per_atom": -0.258, "structure_is_from": "the Materials Project"}], "energy_above_that_mixture_meV_per_atom": 196}, "measured": ["Measured at 298 K: a = 5.998 Å, b = 11.148 Å, c = 12.073 Å, α = 108.98°, β = 101.57° and γ = 105.27° (CrystEngComm, 2021; COD 7242314). The relaxed volume is 7.4% smaller. In the measured cell, the relaxed fractional coordinates put every atom but H within 0.19 Å of its measured place, and every H within 0.35 Å. A measured place of H is often rough, above all where it was found with X-rays, which hardly see H and put it too near the atom that it is bonded to."], "notes_on_the_results": {"notes": ["DFT reaches this structure both by itself and after a learned potential has taken the relaxation's first steps. No distortion of lower symmetry was looked for, except any that an order of spins or orbitals brings, so the crystal may be unstable against one.", "Its volume ends 7% smaller than in the measured structure from which it began. The calculation leaves out thermal and zero-point expansion.", "The strongest bonds, judged by their lengths, form separate C₁₅H₁₅O₃N₂F groups, and the shortest contact between those is H–O at 1.79 Å. Between atoms other than H it is O–N at 2.82 Å.", "The NH₄F in the mixture lies 11 meV per atom below a measured form, which is in space group P6_3mc (COD 2107259).", "No moments survive from a start with parallel spins.", "The band gap is indirect, from the zone-boundary point k = (0, 0.5, 0) to the zone-boundary point k = (0.5, −0.5, 0). The least direct gap lies at the zone-boundary point k = (0.5, −0.5, 0). Here k is in the reciprocal axes of the conventional cell."]}, "run_times": {"relaxation_and_ground_state": ["The learned potential PET-MAD, first guess at the structure, which DFT may not use (72 atoms): 54 s on 4 vCPUs (AMD EPYC).", "r²SCAN+rVV10 single point, 2 runs (72 atoms, 16 k-points, spin-polarised): 18 to 40 s each on 16 vCPUs (Intel Xeon).", "r²SCAN+rVV10 relaxation, 4 runs (72 atoms): from 15 s (24 k-points, 2 steps) to 50 s (12 k-points, 14 steps) on 16 vCPUs (Intel Xeon), summing to 2.5 min.", "r²SCAN+rVV10 single point with band energies, 3 runs (72 atoms, 24 k-points): from 17 s (bands at 67 k-points) to 21 s (bands at 15 k-points) on 16 vCPUs, summing to 57 s.", "Together these used 75 vCPU-minutes."]}}